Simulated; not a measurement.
{"formula": "BaPt2SnSb", "space_group": "P2_1/m", "property": "plasma frequency and Fermi velocity", "method": {"name": "r²SCAN", "program": "The DFT code and BoltzTraP2 26.3.1", "known_error": "In our tests on 28 metals, its plasma frequencies missed the measured ones by 13% in the median and were mostly too high, most of all in the magnets Fe and FeSn, at 1.7 and 2.6 times the measured."}, "notes": ["BoltzTraP2 interpolated the bands from 4752 irreducible k-points. The sums over the Fermi surface are at 300 K, without spin–orbit coupling. The plasma frequency is Drude's, unscreened. All electrons are taken to have one mean free path λ, which isn't calculated. Correlations that make electrons heavier are left out."], "caution": "The crystal's structure or ground state is in some doubt; see the notes after the results.", "values": {"plasma_frequency_eV": 3.77, "rms_fermi_velocity_1e5_m_per_s": 5.57, "resistivity_times_mean_free_path_1e-16_ohm_m2": 21.7, "lowest_plasma_frequency_eV": 2.12, "highest_plasma_frequency_eV": 4.64, "resistivity_times_mean_free_path_along_best_axis_1e-16_ohm_m2": 14.6, "resistivity_times_mean_free_path_along_worst_axis_1e-16_ohm_m2": 64.3}, "structure": {"cell": {"a": 4.937, "b": 4.807, "c": 10.29, "beta": 92.5}, "sites": [["Ba", "2e", 0.2384, 0.25, 0.2496], ["Pt", "2e", 0.2636, 0.25, 0.6194], ["Pt", "2e", 0.8156, 0.25, 0.0034], ["Sn", "2e", 0.3017, 0.25, 0.8894], ["Sb", "2e", 0.7535, 0.25, 0.5019]], "relaxed_in": "r²SCAN", "starting_structure": "a calculated one from the Open Quantum Materials Database"}, "ground_state": {"method": "r²SCAN", "program": "dft", "energy_above_hull_meV_per_atom": 18, "magnetic_order": "none"}, "notes_on_the_results": {"notes": ["The plasma frequency is 4.64 eV along b, 4.09 along a and 2.12 normal to the ab plane, with a root mean square of 3.77. On their own k-mesh, these sums have 0.43 states per eV and atom at the Fermi level.", "The resistivity times λ is 14.6 × 10⁻¹⁶ Ω m² along b, 18.4 normal to the bc plane and 64.3 along c, with a harmonic mean of 21.7.", "The remaining notes are on the crystal's structure and ground state.", "Another structure of this formula, one from OQMD in space group P2_1/m too but with its atoms arranged differently, lies 15 meV per atom below the crystal."]}, "run_times": {"this_property": ["r²SCAN single point with band energies, 13 runs (10 atoms, 180 k-points): from 12 s (bands at 88 k-points) to 54 s (bands at 1,188 k-points) on 16 vCPUs, summing to 7.0 min.", "BoltzTraP2, band interpolation and Boltzmann transport, 4 runs (10 atoms, 5 bands): from 5 s (88 irreducible k-points) to 15 s (1,720 irreducible k-points) on 4 vCPUs (AMD EPYC), summing to 31 s.", "BoltzTraP2, band interpolation and Boltzmann transport (10 atoms, 5 bands, 4,752 irreducible k-points): 52 s on 32 vCPUs (Intel Xeon).", "Together these used 2.4 vCPU-hours."]}}